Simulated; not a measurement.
{"material": "amorphous SiO₂/largely crystalline HfO₂ with an oxide layer of 50% Dy and 50% Sm", "family": "dipole layers between amorphous silica and largely crystalline hafnia", "design": {"dopant": "Dy", "codopant": "Sm", "share": 50}, "added_cations_1e14_per_cm2": {"Dy": 3.63, "Sm": 3.63}, "method": "Learned potentials made this structure. NEP89 quenched the two films, and PET-MAD relaxed them, and then, with every mass set to 25 u, melted the middle of the stack at 5000 K, held it at 3200 K for 4.5 ps, cooled it to 1400 K in 9 ps and then to 100 K, and relaxed it. r²SCAN in our DFT code at 500 eV (PAW, Γ point, dipole correction) then relaxed it for up to 12 steps, towards 0.12 eV/Å. Atoms tagged 0 stayed where the potentials put them, and those tagged 2 moved as one body. The undoped stacks' and crystalline oxides' values were calculated beforehand in our DFT code, with the same PAW files. A threshold shift is the vacuum step of a blank, which is the same stack with a layer of HfO₂, less this stack's. The learned potential is poor for open 4f shells, so it melted Y in place of Dy, and only the DFT relaxation tells the two apart. There Dy is trivalent, with its 4f electrons held in the core, so their levels are left out of the gap. The learned potential is poor for open 4f shells, so it melted Y in place of Sm, and only the DFT relaxation tells the two apart. There Sm is trivalent, with its 4f electrons held in the core, so their levels are left out of the gap.", "check_against_measurements": "This method missed its check: for six elements, differences between mean shifts were 0.32 V off, where 0.25 was allowed and predicting no change gives 0.44. That supports a large change's direction, and not its size. The other quantities are unchecked. Measured with Dy alone, in other stacks: about −0.25 V from a 1 nm cap, of which an unknown share reached the interface (Van Elshocht et al., Journal of Vacuum Science and Technology B 27, 209, 2009). No measured shift was compared for Sm.", "limits": "There is no silicon channel, gate metal or fixed charge, and the layer was put at the interface by hand. The potentials have no explicit long-range electrostatics. PET-MAD's energies favour large dipoles more than r²SCAN's do, so it probably exaggerates differences between layers. The slab's free faces can set its gap. The melt's height is fixed by an assumed volume for each oxide, which the added thickness mostly repeats.", "note": "This is one small glass. Its step scatters from glass to glass by 0.6 to 1.2 V, depending on the layer, so only the mean of many is a prediction. A state's shares are as our DFT code divides it among the atoms, and another division would give other shares.", "caution": "Some of these results are doubtful; see the notes after them.", "zero_of_the_shifts": "The blank only adds HfO₂ to HfO₂, which should shift nothing, yet its vacuum step lies 0.26 ± 0.05 V from that of the stack with no layer, for an unknown cause. So the zero of these shifts is unsure by about that much, and those from the blank were mostly more negative than the measured ones.", "threshold_shift_of_all_cells_V": {"mean": -0.524, "standard_error": 0.077, "cells": 128, "mean_from_the_stack_with_no_layer": -0.259}, "r2SCAN": {"vacuum_step_hafnia_less_silica_eV": -0.849, "slab_gap_eV": 3.552, "highest_filled_state_shares": {"O": 0.95, "Si": 0.0, "Hf": 0.02, "Sm": 0.02, "Dy": 0.02}, "lowest_empty_state_shares": {"O": 0.49, "Si": 0.0, "Hf": 0.51, "Sm": 0.0, "Dy": 0.0}, "threshold_shift_V": -0.826, "largest_force_left_eV_per_angstrom": 0.055, "dopants": {"Dy": {"effective_coordination_number": 5.9, "oxygen_bond_angstrom": 2.302, "share_of_its_oxygens_on_Si": 0.3, "share_of_its_oxygens_on_Hf": 0.6}, "Sm": {"effective_coordination_number": 5.41, "oxygen_bond_angstrom": 2.319, "share_of_its_oxygens_on_Si": 0.24, "share_of_its_oxygens_on_Hf": 0.67}}, "Si_O_Si_bridges": 45, "oxygens_on_one_Si": 6, "O_O_bonds": 0}, "structure_from_the_learned_potentials": {"cell_angstrom": [10.5, 10.5, 29.0], "elements": "O O O Si O O O Si Si Si O O O O Si O O O O O O O O O O Si Si O O O Si Si O Si O O Si O O O Si Si Si O Si O O Si O O O O O O O O Si O Si O O Si Si O Si O Si Si O Si O O O Hf O O Hf O O Hf O O O Hf O O Hf Hf Hf O O Hf Hf O O O Hf Hf O O O O O O O Hf O Hf Hf Hf O O O O O O O Hf O O Hf O O Hf O Hf O O O Hf Hf O Hf O O O O O O O O Hf Hf O O O O O O O Sm Dy Sm O O Dy O Dy O Sm O O Dy Sm", "tags": "10011101101011011000001010011010111000100000101001110010001011000011011122122111111212222111221121222212211112121222111122112111111121211222212111111111111111111111", "positions_angstrom": [[5.659, 8.587, 17.078], [8.244, 7.063, 5.062], [1.873, 1.411, 6.881], [1.762, 3.263, 11.272], [0.638, 2.597, 10.366], [2.242, 6.265, 10.097], [1.326, 9.439, 7.15], [7.605, 5.904, 10.998], [9.788, 2.624, 9.511], [7.905, 9.722, 8.357], [6.119, 8.482, 12.073], [9.821, 8.393, 6.34], [5.888, 6.03, 11.448], [0.734, 3.398, 17.331], [4.308, 3.884, 6.27], [2.349, 10.062, 12.136], [5.443, 3.575, 10.223], [9.495, 9.501, 8.687], [7.973, 9.884, 5.147], [5.726, 4.216, 5.547], [7.394, 2.097, 5.414], [3.8, 10.243, 7.375], [10.242, 0.471, 12.1], [7.485, 3.846, 7.464], [7.571, 5.948, 9.365], [7.238, 3.66, 5.851], [0.405, 1.994, 6.63], [2.043, 2.082, 12.384], [3.637, 5.911, 12.352], [1.698, 5.361, 7.617], [4.85, 7.201, 12.247], [2.68, 9.256, 7.998], [2.97, 3.688, 10.3], [3.403, 9.622, 10.962], [8.734, 1.73, 10.361], [7.784, 0.582, 7.476], [1.443, 4.853, 6.086], [3.001, 4.612, 5.576], [1.337, 4.637, 11.99], [8.394, 4.509, 5.072], [8.338, 4.94, 8.321], [3.43, 1.327, 7.271], [1.965, 6.646, 8.556], [0.536, 7.417, 8.613], [6.35, 9.789, 11.113], [4.382, 4.26, 7.874], [9.317, 4.153, 9.334], [0.031, 8.687, 7.743], [7.431, 8.528, 7.319], [2.572, 9.681, 9.575], [3.785, 8.105, 11.35], [4.899, 7.365, 13.882], [0.649, 3.451, 5.994], [0.347, 5.81, 5.283], [6.933, 9.597, 9.622], [4.195, 2.248, 6.183], [9.213, 5.822, 5.598], [9.158, 5.789, 7.225], [5.888, 4.232, 11.634], [9.852, 1.128, 5.75], [1.252, 7.111, 12.602], [1.232, 0.651, 12.688], [8.248, 0.815, 5.923], [3.086, 7.684, 7.938], [8.273, 8.459, 5.903], [10.147, 2.132, 8.026], [2.117, 6.074, 11.728], [4.157, 3.385, 9.254], [3.798, 1.894, 8.743], [8.738, 1.171, 11.919], [4.831, 10.437, 10.966], [7.516, 4.346, 11.529], [9.179, 1.076, 21.662], [5.256, 9.913, 22.363], [5.311, 3.722, 13.013], [3.982, 2.77, 23.561], [5.455, 6.234, 22.05], [5.393, 2.546, 19.858], [9.511, 8.003, 21.27], [0.932, 7.928, 18.27], [6.713, 4.775, 15.185], [9.642, 8.538, 17.644], [7.224, 6.56, 18.042], [2.875, 7.796, 23.307], [1.036, 9.382, 19.914], [1.087, 4.446, 21.868], [5.349, 2.7, 22.02], [7.809, 1.034, 23.198], [0.418, 6.443, 21.85], [5.553, 0.964, 14.063], [8.113, 7.004, 15.533], [4.85, 3.296, 17.819], [2.635, 4.449, 23.17], [3.436, 9.751, 23.756], [8.864, 4.035, 21.29], [7.368, 6.713, 21.05], [0.017, 2.645, 22.127], [9.248, 2.496, 18.147], [6.054, 8.182, 22.852], [6.904, 6.021, 23.548], [3.841, 4.354, 21.525], [6.37, 4.419, 21.643], [2.465, 6.321, 15.221], [8.769, 9.555, 23.161], [1.181, 8.391, 22.398], [7.8, 8.295, 16.914], [9.142, 4.585, 18.656], [3.783, 9.948, 17.152], [7.464, 5.099, 19.799], [8.03, 7.655, 22.722], [2.978, 3.324, 18.62], [9.178, 2.704, 23.68], [3.037, 0.307, 19.011], [1.504, 2.779, 23.732], [1.606, 6.205, 23.611], [1.159, 0.788, 22.192], [9.89, 5.122, 15.236], [6.138, 0.808, 19.417], [3.906, 9.701, 15.17], [10.465, 0.952, 17.598], [10.266, 9.884, 21.599], [3.909, 7.824, 21.649], [4.914, 2.977, 15.857], [5.085, 6.841, 18.184], [6.193, 0.091, 23.938], [8.07, 5.044, 16.507], [5.316, 6.001, 19.896], [0.432, 2.51, 19.854], [5.24, 0.928, 17.65], [3.068, 9.273, 20.231], [1.24, 4.823, 15.902], [1.115, 6.077, 17.544], [7.941, 4.347, 23.046], [0.096, 8.415, 14.643], [6.472, 0.972, 21.634], [1.149, 6.641, 20.015], [8.471, 2.136, 13.14], [6.703, 2.786, 23.528], [9.334, 6.08, 23.058], [3.859, 0.974, 21.684], [4.06, 6.062, 23.569], [1.739, 1.713, 18.274], [2.734, 1.17, 23.331], [7.933, 9.817, 15.622], [7.987, 1.182, 18.931], [8.559, 6.809, 11.836], [5.226, 9.628, 20.239], [1.786, 9.069, 16.808], [1.307, 0.479, 14.283], [7.497, 0.078, 11.943], [1.207, 4.584, 19.244], [10.287, 10.166, 15.819], [6.901, 2.61, 14.589], [2.547, 3.713, 14.872], [6.689, 4.075, 18.166], [3.484, 1.706, 14.645], [3.387, 8.138, 18.633], [5.991, 9.452, 14.397], [4.441, 5.341, 17.14], [9.677, 6.774, 13.719], [2.752, 1.164, 16.625], [8.409, 2.955, 16.392], [4.357, 5.107, 14.772], [2.251, 8.261, 14.403]]}, "structure_after_r2SCAN": {"cell_angstrom": [10.5, 10.5, 29.0], "elements": "O O O Si O O O Si Si Si O O O O Si O O O O O O O O O O Si Si O O O Si Si O Si O O Si O O O Si Si Si O Si O O Si O O O O O O O O Si O Si O O Si Si O Si O Si Si O Si O O O Hf O O Hf O O Hf O O O Hf O O Hf Hf Hf O O Hf Hf O O O Hf Hf O O O O O O O Hf O Hf Hf Hf O O O O O O O Hf O O Hf O O Hf O Hf O O O Hf Hf O Hf O O O O O O O O Hf Hf O O O O O O O Sm Dy Sm O O Dy O Dy O Sm O O Dy Sm", "tags": "10011101101011011000001010011010111000100000101001110010001011000011011122122111111212222111221121222212211112121222111122112111111121211222212111111111111111111111", "positions_angstrom": [[5.779, 8.758, 16.826], [8.244, 7.063, 5.062], [1.873, 1.411, 6.881], [1.829, 3.328, 11.227], [0.711, 2.696, 10.295], [2.304, 6.25, 10.058], [1.326, 9.439, 7.15], [7.602, 5.988, 10.909], [9.835, 2.672, 9.494], [7.905, 9.722, 8.357], [6.175, 8.538, 12.039], [9.821, 8.393, 6.34], [5.91, 6.086, 11.371], [0.907, 3.561, 17.198], [4.308, 3.884, 6.27], [2.473, 10.106, 12.12], [5.55, 3.581, 10.144], [9.495, 9.501, 8.687], [7.973, 9.884, 5.147], [5.726, 4.216, 5.547], [7.394, 2.097, 5.414], [3.8, 10.243, 7.375], [10.392, 0.426, 11.914], [7.485, 3.846, 7.464], [7.508, 5.947, 9.285], [7.238, 3.66, 5.851], [0.405, 1.994, 6.63], [2.139, 2.115, 12.275], [3.698, 5.975, 12.302], [1.698, 5.361, 7.617], [4.906, 7.262, 12.192], [2.68, 9.256, 7.998], [3.078, 3.739, 10.309], [3.483, 9.668, 10.914], [8.797, 1.751, 10.314], [7.784, 0.582, 7.476], [1.443, 4.853, 6.086], [3.001, 4.612, 5.576], [1.395, 4.687, 11.965], [8.394, 4.509, 5.072], [8.338, 4.94, 8.321], [3.43, 1.327, 7.271], [1.965, 6.646, 8.556], [0.536, 7.417, 8.613], [6.41, 9.848, 11.102], [4.382, 4.26, 7.874], [9.336, 4.193, 9.333], [0.031, 8.687, 7.743], [7.431, 8.528, 7.319], [2.594, 9.718, 9.564], [3.869, 8.144, 11.252], [4.965, 7.434, 13.816], [0.649, 3.451, 5.994], [0.347, 5.81, 5.283], [6.929, 9.61, 9.602], [4.195, 2.248, 6.183], [9.213, 5.822, 5.598], [9.158, 5.789, 7.225], [5.935, 4.283, 11.556], [9.852, 1.128, 5.75], [1.315, 7.212, 12.441], [1.326, 0.699, 12.596], [8.248, 0.815, 5.923], [3.086, 7.684, 7.938], [8.273, 8.459, 5.903], [10.147, 2.132, 8.026], [2.184, 6.114, 11.682], [4.217, 3.377, 9.242], [3.798, 1.894, 8.743], [8.89, 1.144, 11.84], [4.895, 10.504, 10.931], [7.566, 4.448, 11.515], [9.306, 1.303, 21.409], [5.383, 10.14, 22.11], [5.324, 3.753, 12.902], [4.109, 2.997, 23.307], [5.582, 6.46, 21.797], [5.571, 2.735, 19.615], [9.645, 8.227, 21.004], [1.045, 8.102, 18.034], [6.839, 4.915, 14.995], [9.757, 8.742, 17.448], [7.328, 6.758, 17.851], [3.002, 8.023, 23.054], [1.154, 9.635, 19.646], [1.214, 4.673, 21.614], [5.476, 2.927, 21.767], [7.936, 1.26, 22.945], [0.544, 6.669, 21.597], [5.689, 1.019, 13.866], [8.217, 7.179, 15.376], [5.019, 3.418, 17.598], [2.762, 4.676, 22.916], [3.563, 9.977, 23.502], [9.001, 4.256, 21.039], [7.504, 6.934, 20.795], [0.144, 2.871, 21.874], [9.448, 2.71, 18.008], [6.181, 8.408, 22.599], [7.031, 6.248, 23.294], [3.968, 4.58, 21.271], [6.496, 4.646, 21.39], [2.545, 6.398, 15.043], [8.896, 9.781, 22.907], [1.308, 8.618, 22.144], [7.916, 8.466, 16.753], [9.247, 4.82, 18.413], [3.948, 10.114, 16.972], [7.601, 5.31, 19.563], [8.157, 7.882, 22.468], [3.192, 3.385, 18.417], [9.305, 2.93, 23.427], [3.224, 0.456, 18.808], [1.631, 3.006, 23.479], [1.732, 6.431, 23.358], [1.286, 1.014, 21.939], [9.981, 5.234, 15.075], [6.313, 0.987, 19.203], [4.032, 9.886, 14.995], [10.609, 1.146, 17.408], [10.393, 10.11, 21.346], [4.036, 8.05, 21.396], [5.024, 3.098, 15.642], [5.199, 6.996, 17.93], [6.32, 0.317, 23.685], [8.184, 5.208, 16.331], [5.404, 6.249, 19.668], [0.588, 2.709, 19.68], [5.43, 1.091, 17.427], [3.167, 9.392, 19.987], [1.329, 4.929, 15.722], [1.239, 6.255, 17.344], [8.068, 4.574, 22.792], [0.143, 8.601, 14.465], [6.599, 1.199, 21.38], [1.415, 6.953, 19.828], [8.757, 2.125, 13.06], [6.83, 3.012, 23.275], [9.461, 6.306, 22.804], [3.986, 1.201, 21.431], [4.187, 6.288, 23.316], [1.895, 1.825, 18.071], [2.861, 1.396, 23.078], [8.035, 10.003, 15.471], [8.16, 1.375, 18.741], [8.567, 6.986, 11.6], [5.374, 9.817, 20.0], [1.9, 9.236, 16.603], [1.374, 0.611, 14.186], [7.623, 0.084, 11.888], [1.585, 4.774, 19.112], [10.334, 10.342, 15.663], [7.08, 2.671, 14.473], [2.64, 3.799, 14.714], [6.8, 4.295, 17.942], [3.632, 1.812, 14.442], [3.541, 8.308, 18.377], [6.099, 9.516, 14.314], [4.525, 5.462, 16.956], [9.73, 6.904, 13.526], [2.907, 1.313, 16.437], [8.577, 3.13, 16.26], [4.437, 5.183, 14.632], [2.357, 8.424, 14.267]]}, "notes_on_the_results": {"known_limit": "Where our DFT code holds a lanthanide's 4f shell in the core, it uses pslibrary's PAW files with an added f projector. That projector was set by agreement with VASP, so a repeat in VASP isn't wholly independent. "}, "run_times": ["melt and quench of 2 cells with the learned potential PET-MAD, 64 runs (164 atoms): 3,714 to 6,602 s each on 4 vCPUs (AMD EPYC).", "r²SCAN relaxation in our DFT code, 128 runs (164 atoms): 125 to 1,239 s each on 16 vCPUs (AMD EPYC, Intel Xeon).", "HSE06 single point in our DFT code, 4 runs (164 atoms): 522 to 854 s each on 16 vCPUs (AMD EPYC, Intel Xeon)."]}